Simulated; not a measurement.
{"formula": "SrPtAl", "space_group": "P2_13", "property": "optical response and colour of a metal", "method": {"name": "r²SCAN", "program": "dft", "known_error": "In our tests on 21 metals, its reflectance near 633 nm missed the measured one by 4 percentage points in the median, but by 19 to 28 in copper, TiN and AuAl₂, and in an earlier test by 38 in VN."}, "notes": ["The spectrum is that of independent particles, without local fields or spin–orbit coupling. The free electrons' damping isn't calculated, but taken as 0.1 eV. The transitions between bands are smeared by 0.1 eV, and their lifetimes, which would smooth peaks and dips, are left out.", "A reflectance is a flat surface's at normal incidence, and the colour is that of its mirror reflection in daylight. They and ε are means over polarisations. The film is free-standing and has that mean ε, and the sunlight is AM1.5G. The sphere is far smaller than the wavelength, and a value for a range is a mean over photon energy. The dip is the lowest clear local minimum from 390 to 750 nm, and its place is only rough.", "The lowest plasmon is taken as the first energy at which ε₁ rises through zero with an ε₂ under 2, or under 5 if that zero is sharp. The strongest peak of energy loss can lie far higher. Over 8 eV ε₁ often grazes zero, so the plasmon can be many eV wide, and another zero could have counted. Its energy hasn't been tested against measurement."], "values": {"unscreened_plasma_energy_of_free_electrons_eV": 3.77, "lowest_plasmon_eV": 11.12, "interband_onset_eV": null, "reflectance_percent": {"450 nm": 45, "550 nm": 50, "633 nm": 44, "650 nm": 44}, "permittivity_at_633_nm": {"ε1": 0.77, "ε2": 12}, "dip_in_reflectance": {"wavelength_nm": 410, "reflectance_percent": 40}, "interband_ε2": {"0.5 eV": 42, "0.75 eV": 33, "1 eV": 12, "1.25 eV": 15, "1.5 eV": 20, "2 eV": 13, "3 eV": 8.3, "5 eV": 3.9}, "colour_CIELAB": {"L*": 75, "a*": -5, "b*": 4, "C*": 6}, "sunlight_absorbed_by_an_opaque_piece_percent": 46, "daylight_through_a_10_nm_film_percent": 34, "absorption_of_a_small_sphere_in_water_um2_per_um3": {"400 to 700 nm": 24, "700 to 1350 nm": 8.6}, "mean_interband_ε2_from_800_to_2500_nm": 23}, "structure": {"cell": {"a": 6.716}, "sites": [["Sr", "4a", 0.0937, 0.0937, 0.0937], ["Pt", "4a", 0.8265, 0.8265, 0.8265], ["Al", "4a", 0.4016, 0.4016, 0.4016]], "relaxed_in": "r²SCAN", "starting_structure": "a guess, made by putting other elements into another crystal's structure, and relaxing or resizing it with learned potentials"}, "ground_state": {"method": "r²SCAN", "program": "dft", "energy_above_hull_meV_per_atom": 0, "magnetic_order": "none"}, "notes_on_the_results": {"notes": ["The mean ε₁ first rises through zero at 1.22 eV, but with an ε₂ of 15 that is too damped to count as a plasmon. The lowest zero that is sharp, or has little loss, is the plasmon at 11.12 eV.", "Up to 8 eV, the mean ε₂ of the transitions between bands has local peaks of 20 at 1.4 eV and 3.6 at 7.0 eV. It is already over 1 at 0.3 eV, the lowest energy that is looked at, so no onset is given. A clear window, in which it stays under 1 just above the plasmon, is looked for only where the plasmon lies under 5 eV.", "The absorption of a small sphere of it in water has no strong, clear peak between 0.5 and 5 eV, but rises to 117 μm² per μm³ by 5 eV. The sphere's plasmon needs ε₁ near −3.5 and a small ε₂."]}, "run_times": {"this_property": ["r²SCAN single point with independent-particle optics (12 atoms, 250 k-points, 188 bands, k·p interpolation between the k-points): 2.7 min on 4 vCPUs (Intel Xeon)."]}}